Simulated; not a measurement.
{"material": "amorphous SiO₂/largely crystalline HfO₂ with an oxide layer of 75% Ca and 25% Na", "family": "dipole layers between amorphous silica and largely crystalline hafnia", "design": {"dopant": "Ca", "codopant": "Na", "share": 25}, "added_cations_1e14_per_cm2": {"Ca": 5.44, "Na": 1.81}, "method": "Learned potentials made this structure. NEP89 quenched the two films, and PET-MAD relaxed them, and then, with every mass set to 25 u, melted the middle of the stack at 5000 K, held it at 3200 K for 4.5 ps, cooled it to 1400 K in 9 ps and then to 100 K, and relaxed it. r²SCAN at 500 eV (PAW, Γ point, dipole correction) then relaxed it for up to 12 steps, towards 0.12 eV/Å. Atoms tagged 0 stayed where the potentials put them, and those tagged 2 moved as one body. The undoped stacks' and crystalline oxides' values were calculated beforehand in the DFT code, with the same PAW files. A threshold shift is the vacuum step of a blank, which is the same stack with a layer of HfO₂, less this stack's.", "check_against_measurements": "This method missed its check: for six elements, differences between mean shifts were 0.32 V off, where 0.25 was allowed and predicting no change gives 0.44. That supports a large change's direction, and not its size. The other quantities are unchecked. No measured shift was compared for Ca. No measured shift was compared for Na.", "limits": "There is no silicon channel, gate metal or fixed charge, and the layer was put at the interface by hand. The potentials have no explicit long-range electrostatics. PET-MAD's energies favour large dipoles more than r²SCAN's do, so it probably exaggerates differences between layers. The slab's free faces can set its gap. The melt's height is fixed by an assumed volume for each oxide, which the added thickness mostly repeats.", "note": "This is one small glass. Its step scatters from glass to glass by 0.6 to 1.2 V, depending on the layer, so only the mean of many is a prediction. A state's shares are as the DFT code divides it among the atoms, and another division would give other shares.", "zero_of_the_shifts": "The blank only adds HfO₂ to HfO₂, which should shift nothing, yet its vacuum step lies 0.26 ± 0.05 V from that of the stack with no layer, for an unknown cause. So the zero of these shifts is unsure by about that much, and those from the blank were mostly more negative than the measured ones.", "threshold_shift_of_all_cells_V": {"mean": -1.138, "standard_error": 0.086, "cells": 128, "mean_from_the_stack_with_no_layer": -0.874}, "r2SCAN": {"vacuum_step_hafnia_less_silica_eV": -2.369, "slab_gap_eV": 3.104, "highest_filled_state_shares": {"Si": 0.05, "O": 0.93, "Hf": 0.0, "Ca": 0.02, "Na": 0.0}, "lowest_empty_state_shares": {"Si": 0.0, "O": 0.39, "Hf": 0.61, "Ca": 0.0, "Na": 0.0}, "threshold_shift_V": 1.407, "largest_force_left_eV_per_angstrom": 0.069, "dopants": {"Ca": {"effective_coordination_number": 4.5, "oxygen_bond_angstrom": 2.337, "share_of_its_oxygens_on_Si": 0.58, "share_of_its_oxygens_on_Hf": 0.42}, "Na": {"effective_coordination_number": 5.04, "oxygen_bond_angstrom": 2.394, "share_of_its_oxygens_on_Si": 0.4, "share_of_its_oxygens_on_Hf": 0.6}}, "Si_O_Si_bridges": 44, "oxygens_on_one_Si": 8, "O_O_bonds": 0}, "structure_from_the_learned_potentials": {"cell_angstrom": [10.5, 10.5, 28.0], "elements": "Si O Si O O Si Si O Si O O O O Si O Si O O O O Si O Si O O Si Si Si O O O O Si O O Si O O O Si O O O Si O Si O O O O O O O Si Si O O O O O O O Si Si Si O Si O O Si O O Hf Hf Hf Hf Hf O O O Hf Hf O Hf Hf O O O O O O Hf O O O O O O Hf Hf O Hf O O O O O O Hf O O O Hf O Hf O Hf Hf O O O O O Hf O Hf O O O O O Hf Hf O Hf Hf O O O O O O O O O Ca Na Ca O Ca Ca O O O Ca Na O Ca O", "tags": "111100101001000000000101111000010101001010100010101100110001111111110011222122222111221121121212111112121112121222121121221212121221122121112122111111111111111", "positions_angstrom": [[6.879, 4.726, 8.825], [6.828, 9.208, 11.375], [0.815, 2.439, 10.584], [10.236, 3.619, 10.572], [0.617, 8.298, 5.501], [5.634, 7.336, 8.182], [5.273, 5.648, 12.592], [6.863, 6.361, 8.631], [0.008, 10.307, 11.873], [8.092, 10.269, 7.577], [0.619, 5.64, 5.637], [5.1, 8.137, 9.455], [3.835, 1.949, 5.011], [0.667, 4.243, 6.467], [4.625, 6.351, 7.356], [8.202, 0.136, 5.983], [4.425, 3.103, 7.252], [7.179, 9.641, 5.171], [0.771, 4.534, 8.065], [8.822, 2.155, 8.211], [4.677, 1.736, 8.091], [5.619, 4.015, 9.446], [8.435, 2.931, 6.845], [2.501, 10.009, 9.686], [5.606, 6.958, 11.67], [2.504, 4.827, 11.21], [3.529, 0.268, 10.704], [1.352, 7.004, 6.097], [7.817, 1.752, 5.86], [5.42, 7.312, 5.009], [9.778, 3.491, 6.145], [0.056, 9.78, 10.303], [3.579, 0.453, 5.654], [0.444, 1.41, 11.791], [2.006, 3.444, 6.034], [5.481, 8.406, 10.995], [9.753, 10.49, 5.502], [1.272, 7.04, 7.73], [3.998, 4.864, 11.844], [5.799, 8.831, 5.576], [4.289, 9.437, 11.437], [2.869, 7.014, 5.548], [3.217, 1.052, 12.051], [7.788, 0.97, 8.626], [6.238, 1.427, 8.415], [0.658, 9.84, 5.999], [8.031, 4.614, 9.973], [2.009, 0.063, 5.444], [10.211, 6.172, 9.736], [0.725, 9.852, 7.608], [8.071, 0.6, 10.13], [6.795, 1.35, 12.282], [3.978, 0.544, 7.232], [3.627, 3.347, 5.856], [0.063, 5.19, 13.191], [0.938, 1.537, 9.23], [5.976, 8.555, 7.169], [4.214, 4.76, 5.258], [7.401, 4.099, 7.368], [1.566, 5.326, 12.439], [8.964, 10.284, 12.406], [4.183, 1.426, 9.675], [9.424, 5.022, 10.58], [1.043, 5.92, 8.866], [7.582, 0.138, 11.61], [6.424, 4.538, 12.754], [1.023, 10.388, 9.132], [9.375, 5.579, 12.109], [4.566, 9.791, 5.093], [4.319, 6.324, 5.753], [2.206, 3.27, 10.863], [2.3, 5.751, 9.892], [6.722, 4.416, 21.459], [9.31, 2.662, 22.558], [4.059, 9.665, 22.55], [2.6, 4.358, 17.434], [9.312, 9.662, 22.555], [8.163, 0.916, 22.983], [5.313, 6.163, 20.974], [2.592, 6.165, 21.17], [1.476, 4.416, 21.461], [5.172, 6.191, 18.716], [4.016, 7.843, 18.972], [10.392, 2.798, 18.837], [9.309, 6.161, 22.557], [5.354, 4.418, 22.934], [9.323, 7.672, 18.63], [1.244, 4.384, 19.344], [0.103, 7.918, 22.924], [3.439, 2.31, 17.897], [2.381, 0.865, 15.245], [1.476, 7.916, 21.454], [3.469, 9.974, 17.789], [8.162, 4.416, 22.985], [2.614, 4.133, 15.559], [0.102, 4.411, 22.931], [8.418, 7.863, 15.674], [0.837, 0.909, 19.186], [2.598, 7.952, 17.387], [2.141, 0.909, 17.098], [0.972, 2.756, 17.21], [6.725, 7.91, 21.455], [3.813, 6.202, 17.11], [2.589, 2.668, 21.174], [6.077, 0.912, 19.254], [4.036, 4.519, 18.968], [6.747, 6.19, 17.308], [0.064, 2.658, 20.975], [5.109, 2.777, 18.882], [7.844, 6.161, 21.163], [6.513, 7.958, 19.3], [5.31, 2.674, 20.974], [6.726, 0.915, 21.456], [2.589, 9.666, 21.162], [10.412, 9.528, 18.827], [5.352, 0.917, 22.922], [7.412, 0.947, 17.124], [5.139, 9.551, 18.85], [8.163, 7.908, 22.983], [7.971, 1.2, 15.389], [7.838, 2.667, 21.169], [2.912, 7.919, 22.981], [6.206, 2.724, 17.205], [4.06, 2.667, 22.56], [1.297, 7.955, 19.299], [1.473, 0.915, 21.456], [9.413, 4.709, 18.286], [2.912, 0.914, 22.981], [1.302, 6.164, 17.288], [0.061, 9.666, 20.97], [5.353, 7.916, 22.926], [7.732, 8.133, 17.446], [7.63, 4.217, 17.446], [2.912, 4.419, 22.991], [4.061, 6.166, 22.559], [0.138, 6.178, 18.883], [5.312, 9.661, 20.967], [6.279, 9.601, 17.172], [8.061, 4.354, 15.574], [6.522, 4.393, 19.305], [0.068, 6.161, 20.977], [0.953, 9.538, 17.151], [0.103, 0.91, 22.929], [7.835, 9.663, 21.173], [8.707, 10.034, 17.943], [5.361, 2.865, 11.291], [10.439, 4.402, 15.81], [2.79, 6.1, 14.642], [10.299, 3.692, 13.681], [0.068, 8.453, 14.891], [8.087, 2.781, 13.79], [8.609, 2.333, 18.108], [2.514, 8.203, 15.427], [0.877, 9.512, 12.959], [2.985, 9.911, 13.698], [1.837, 2.512, 13.788], [4.931, 6.274, 14.029], [7.184, 6.189, 14.71], [0.224, 6.268, 14.366]]}, "structure_after_r2SCAN": {"cell_angstrom": [10.5, 10.5, 28.0], "elements": "Si O Si O O Si Si O Si O O O O Si O Si O O O O Si O Si O O Si Si Si O O O O Si O O Si O O O Si O O O Si O Si O O O O O O O Si Si O O O O O O O Si Si Si O Si O O Si O O Hf Hf Hf Hf Hf O O O Hf Hf O Hf Hf O O O O O O Hf O O O O O O Hf Hf O Hf O O O O O O Hf O O O Hf O Hf O Hf Hf O O O O O Hf O Hf O O O O O Hf Hf O Hf Hf O O O O O O O O O Ca Na Ca O Ca Ca O O O Ca Na O Ca O", "tags": "111100101001000000000101111000010101001010100010101100110001111111110011222122222111221121121212111112121112121222121121221212121221122121112122111111111111111", "positions_angstrom": [[6.796, 4.716, 8.792], [6.744, 9.272, 11.354], [0.732, 2.49, 10.535], [10.194, 3.71, 10.524], [0.617, 8.298, 5.501], [5.634, 7.336, 8.182], [5.048, 5.717, 12.589], [6.863, 6.361, 8.631], [-0.124, 10.386, 11.819], [8.092, 10.269, 7.577], [0.619, 5.64, 5.637], [5.068, 8.107, 9.465], [3.835, 1.949, 5.011], [0.667, 4.243, 6.467], [4.625, 6.351, 7.356], [8.202, 0.136, 5.983], [4.425, 3.103, 7.252], [7.179, 9.641, 5.171], [0.771, 4.534, 8.065], [8.822, 2.155, 8.211], [4.677, 1.736, 8.091], [5.488, 4.064, 9.381], [8.435, 2.931, 6.845], [2.429, 10.034, 9.689], [5.516, 7.051, 11.772], [2.298, 4.878, 11.238], [3.46, 0.295, 10.692], [1.352, 7.004, 6.097], [7.817, 1.752, 5.86], [5.42, 7.312, 5.009], [9.778, 3.491, 6.145], [-0.042, 9.843, 10.265], [3.579, 0.453, 5.654], [0.314, 1.486, 11.752], [2.006, 3.444, 6.034], [5.405, 8.454, 10.995], [9.753, 10.49, 5.502], [1.272, 7.04, 7.73], [3.812, 4.976, 11.791], [5.799, 8.831, 5.576], [4.209, 9.474, 11.414], [2.869, 7.014, 5.548], [3.113, 1.102, 12.017], [7.788, 0.97, 8.626], [6.238, 1.427, 8.415], [0.658, 9.84, 5.999], [7.888, 4.498, 9.984], [2.009, 0.063, 5.444], [9.965, 6.182, 9.53], [0.725, 9.852, 7.608], [8.056, 0.628, 10.137], [6.653, 1.434, 12.192], [3.978, 0.544, 7.232], [3.627, 3.347, 5.856], [-0.21, 5.291, 13.125], [0.893, 1.574, 9.203], [5.976, 8.555, 7.169], [4.214, 4.76, 5.258], [7.401, 4.099, 7.368], [1.364, 5.282, 12.51], [8.846, 10.354, 12.416], [4.149, 1.43, 9.663], [9.278, 5.047, 10.472], [0.902, 5.948, 8.837], [7.473, 0.211, 11.587], [6.2, 4.608, 12.746], [0.967, 10.422, 9.116], [9.229, 5.713, 11.951], [4.566, 9.791, 5.093], [4.319, 6.324, 5.753], [2.12, 3.314, 10.853], [2.046, 5.858, 9.987], [6.037, 4.584, 21.336], [8.624, 2.831, 22.435], [3.374, 9.833, 22.428], [1.996, 4.513, 17.357], [8.626, 9.83, 22.432], [7.477, 1.084, 22.86], [4.628, 6.332, 20.852], [1.906, 6.333, 21.047], [0.79, 4.584, 21.339], [4.576, 6.354, 18.585], [3.405, 8.002, 18.859], [9.764, 2.963, 18.712], [8.623, 6.329, 22.434], [4.668, 4.586, 22.811], [8.689, 7.836, 18.518], [0.608, 4.55, 19.232], [-0.583, 8.086, 22.801], [2.821, 2.466, 17.813], [1.915, 1.008, 15.175], [0.79, 8.084, 21.331], [2.836, 10.144, 17.727], [7.476, 4.584, 22.863], [2.107, 4.278, 15.497], [-0.583, 4.579, 22.809], [7.971, 8.046, 15.598], [0.192, 1.07, 19.074], [1.997, 8.114, 17.312], [1.537, 1.072, 16.991], [0.36, 2.917, 17.095], [6.039, 8.079, 21.333], [3.223, 6.361, 17.01], [1.903, 2.836, 21.051], [5.454, 1.075, 19.144], [3.43, 4.68, 18.858], [6.18, 6.357, 17.191], [-0.621, 2.826, 20.853], [4.504, 2.936, 18.752], [7.158, 6.33, 21.041], [5.883, 8.129, 19.172], [4.624, 2.842, 20.851], [6.04, 1.084, 21.333], [1.903, 9.834, 21.039], [9.781, 9.693, 18.691], [4.666, 1.085, 22.8], [6.808, 1.11, 16.994], [4.528, 9.72, 18.721], [7.477, 8.076, 22.86], [7.451, 1.339, 15.295], [7.153, 2.835, 21.046], [2.227, 8.087, 22.858], [5.598, 2.89, 17.065], [3.374, 2.835, 22.437], [0.654, 8.123, 19.188], [0.788, 1.083, 21.333], [8.784, 4.867, 18.209], [2.227, 1.082, 22.858], [0.692, 6.323, 17.189], [-0.624, 9.835, 20.847], [4.668, 8.084, 22.804], [7.13, 8.3, 17.3], [7.03, 4.378, 17.317], [2.226, 4.587, 22.868], [3.375, 6.334, 22.437], [-0.501, 6.347, 18.764], [4.626, 9.829, 20.844], [5.654, 9.766, 17.021], [7.629, 4.512, 15.506], [5.896, 4.56, 19.182], [-0.617, 6.329, 20.854], [0.338, 9.696, 17.015], [-0.583, 1.079, 22.807], [7.15, 9.831, 21.051], [8.07, 10.196, 17.847], [5.158, 2.944, 11.23], [9.924, 4.641, 15.737], [2.497, 6.253, 14.63], [9.902, 3.832, 13.649], [-0.333, 8.622, 14.724], [7.73, 2.93, 13.722], [7.986, 2.498, 17.992], [2.071, 8.368, 15.373], [0.732, 9.572, 12.893], [2.742, 10.063, 13.713], [1.461, 2.706, 13.776], [4.646, 6.306, 14.025], [6.942, 6.351, 14.532], [-0.138, 6.428, 14.252]]}, "run_times": ["melt and quench of 2 cells with the learned potential PET-MAD, 64 runs (159 atoms): 2,047 to 5,089 s each on 4 vCPUs (AMD EPYC, Intel Xeon).", "r²SCAN relaxation, 128 runs (159 atoms): 94 to 1,174 s each on 16 vCPUs (AMD EPYC, Intel Xeon).", "HSE06 single point, 4 runs (159 atoms): 416 to 817 s each on 16 vCPUs (AMD EPYC, Intel Xeon)."]}